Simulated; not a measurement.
{"formula": "TiGeTe4", "space_group": "Cmc2_1", "property": "Pockels effect", "method": {"name": "r²SCAN perturbation theory for χ⁽²⁾, the Raman tensors and the Born charges, and r²SCAN+rVV10 finite displacements for the vibrations at Γ, in a clamped cell at 0 K and at low optical frequency", "program": "The DFT code, with our own scripts for combining those by Veithen, Gonze and Ghosez's formula", "known_error": "The error of these figures isn't known, since our tests against measurement counted no such run."}, "notes": ["The values leave out spin–orbit coupling."], "caution": "Some of these results are doubtful; see the notes after them.", "structure": {"cell": {"a": 3.906, "b": 16.006, "c": 10.859}, "sites": [["Ti", "4a", 0, 0.1544, 0], ["Ge", "4a", 0, 0.2696, 0.1838], ["Te", "4a", 0, 0.1206, 0.7272], ["Te", "4a", 0, 0.2254, 0.4241], ["Te", "4a", 0, 0.3952, 0.6853], ["Te", "4a", 0, 0.4754, 0.4659]], "relaxed_in": "r²SCAN+rVV10", "starting_structure": "a calculated one, made by putting other elements into a structure from the Materials Project or the Crystallography Open Database and relaxing it with the learned potential PET-OMat"}, "values": {"largest_r_pm_per_V": null, "largest_n3r_pm_per_V": null, "largest_n3r_over_the_permittivity_along_the_field_pm_per_V": null}, "ground_state": {"method": "r²SCAN+rVV10", "program": "dft", "energy_above_hull_meV_per_atom": 8, "magnetic_order": "none"}, "notes_on_the_results": {"notes": ["This run failed a check, so its figures are only in these notes, as calculated, and aren't given as values. In r²SCAN+rVV10 the least direct gap is only 0.45 eV, under our limit of 0.7 eV, below which a response of third order depends strongly on the gap, and may not be converged.", "The electrons' response keeps r²SCAN's own gap, which is about 0.4 eV on its k-mesh, though a mesh can miss the band edges. The cell is clamped, as above its acoustic resonances, so the part that a piezoelectric strain adds is left out.", "r in pm/V, with its electrons' and its ions' parts in brackets, and x, y and z along a, b and c: r₃₃ = +14.0 (+10.6, +3.36), r₂₃ = +9.22 (+4.99, +4.23), r₅₁ = +7.40 (+3.71, +3.68), r₁₃ = +5.12 (+3.71, +1.41), r₄₂ = +4.00 (+3.03, +0.96), and symmetry gives the rest.", "The largest coefficient for any polarisation of the light and direction of the field is 14.0 pm/V, for light polarised along c and a field along c. The clamped permittivity along that field is 23.1.", "Of that coefficient, taken as positive, the electrons give +10.6 pm/V and the ions +3.36. The ions' largest parts come from the vibrations at 177 cm⁻¹ (+2.27 pm/V, with its kinetic energy 57% on Ge and 40% on Te), 58 cm⁻¹ (+0.54 pm/V, with 90% on Te) and 195 cm⁻¹ (+0.51 pm/V, with 70% on Te, 15% on Ti and 15% on Ge).", "The electrons' refractive index n at low frequency is 4.416 for light polarised along a, 3.438 along b and 4.411 along c. A field E changes the refractive index n by −n³rE/2.", "The product n³r reaches 1198 pm/V, for about the same light and field as r.", "The ratio of n³r to the clamped permittivity along the field reaches 51.8 pm/V, for about the same light and field as r.", "The remaining notes are on the crystal's structure and ground state.", "In r²SCAN+rVV10, a gap as narrow as this crystal's is often half the real one, or less."]}, "run_times": {"this_property": ["r²SCAN DFPT Raman tensors and χ⁽²⁾ with their ground state (12 atoms, 108 k-points, 845-point k-mesh for the density and further k-points of its own for the field's response): 65 min on 16 vCPUs (Intel Xeon).", "r²SCAN+rVV10 finite-difference Γ-point phonons with their ground state (12 atoms, 120 k-points): 4.7 min on 16 vCPUs (Intel Xeon).", "r²SCAN DFPT permittivity and Born charges with their ground state (12 atoms, 120 k-points, 675-point k-mesh for the density and further k-points of its own for the field's response): 7.5 min on 16 vCPUs (Intel Xeon).", "Together these used 21 vCPU-hours."]}}